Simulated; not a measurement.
{"formula": "Sr2Cu2HfS5", "space_group": "C2/m", "property": "phonon spectrum", "method": {"name": "harmonic phonons by finite displacements in r²SCAN", "program": "The DFT code for the forces and phonopy 4.13 for the interpolation, with our own scripts for the force constants and sums", "known_error": "In our tests of r²SCAN on insulators without moments, the highest optical frequency at Γ, without any longitudinal shift, was typically 1.3% from the measured one (91 crystals) and the entropy at 298 K 1.2% (62), with nine in ten within about 6 and 4%, but one soft polar mode was 30% too low."}, "notes": ["The force constants are from frozen waves at 6 distinct wavevectors, on a superlattice that is at least 7 Å across.", "The LO–TO splitting is from Born charges and ε∞ found by perturbation theory with r²SCAN.", "The optical frequencies at Γ are without the shift of the longitudinal modes.", "On a superlattice under 10 Å across the displacements may be off by 5% or more, since it has few of the long waves on which they rest.", "The sums over the modes are given whether or not the crystal survives to each temperature, and leave out anharmonicity and thermal expansion.", "An instability between the calculated wavevectors could be missed, as could a weak one to a uniform strain.", "The Debye temperature is that of a Debye spectrum with the same mean frequency, and can lie far from the usual one, which rests on the sound waves.", "The dispersion's lines are in the reciprocal axes of the conventional cell, and run from Γ up to the wave that doubles the primitive cell. A point with * is interpolated, which is least sure for the lowest branches, and can make a real mode imaginary. At ζ = 0 the longitudinal modes have their shift for that direction. On a superlattice under 10 Å across, a low mode with * can be off by half or more, as one was in our test of HfVGe.", "Wavevectors q are in the reciprocal axes of the conventional cell.", "The values leave out spin–orbit coupling.", "The remaining notes are on the crystal's structure and ground state.", "r²SCAN puts Cu's and Ag's filled d levels too high, so such a compound's gap is typically 0.6 to 1.1 eV too narrow, and can close."], "structure": {"cell": {"a": 13.05, "b": 3.863, "c": 9.147, "beta": 116.62}, "sites": [["Sr", "4i", 0.1737, 0, 0.7039], ["Cu", "4i", 0.4434, 0, 0.7055], ["Hf", "2a", 0, 0, 0], ["S", "2d", 0, 0.5, 0.5], ["S", "4i", 0.1532, 0, 0.2974], ["S", "4i", 0.3863, 0, 0.0558]], "relaxed_in": "r²SCAN", "starting_structure": "a calculated one, made by putting other elements into a structure from the Materials Project or the Crystallography Open Database and relaxing it with the learned potential PET-OMat"}, "values": {"has_imaginary_modes": false, "highest_frequency_cm-1": 343, "optical_frequencies_at_gamma_cm-1": [46, 63, 63, 73, 83, 97, 102, 109, 113, 118, 124, 126, 158, 200, 207, 215, 216, 221, 234, 270, 270, 272, 290, 292, 293, 326, 337], "highest_longitudinal_frequency_at_gamma_cm-1": 341, "frequencies_at_zone_boundary_cm-1": {"q = (0, 0, 1/2)": [35, 41, 47, 49, 59, 66, 78, 86, 89, 93, 101, 110, 117, 129, 130, 158, 206, 206, 216, 224, 240, 258, 264, 271, 284, 291, 294, 301, 321, 343], "q = (1, 0, 0)": [40, 42, 45, 47, 64, 69, 75, 86, 93, 98, 99, 110, 119, 136, 143, 157, 204, 210, 213, 221, 224, 248, 254, 276, 291, 293, 295, 302, 326, 337], "q = (1, 0, 1/2)": [40, 47, 53, 56, 63, 66, 79, 89, 89, 92, 103, 110, 124, 136, 137, 148, 203, 211, 211, 229, 232, 244, 258, 281, 282, 293, 294, 298, 319, 340], "q = (1/2, 1/2, 1/2)": [52, 62, 64, 83, 86, 86, 95, 98, 106, 107, 116, 123, 141, 143, 163, 187, 223, 224, 224, 228, 236, 248, 256, 266, 274, 278, 310, 317, 331, 336], "q = (1/2, 1/2, 0)": [56, 58, 68, 86, 88, 90, 92, 99, 102, 109, 111, 126, 135, 144, 163, 193, 214, 218, 231, 234, 239, 249, 260, 265, 273, 277, 311, 318, 327, 339]}, "dispersion_cm-1": {"(ζ, 0, 0)": {"ζ = 0": [0, 0, 0, 46, 63, 64, 73, 83, 97, 104, 109, 113, 124, 126, 132, 158, 201, 207, 215, 216, 221, 270, 270, 272, 287, 292, 293, 306, 326, 337], "ζ = 1/2*": [29, 35, 52, 54, 58, 59, 74, 85, 90, 99, 106, 111, 114, 132, 148, 152, 205, 210, 213, 215, 222, 255, 265, 275, 291, 292, 294, 303, 326, 337], "ζ = 1": [40, 42, 45, 47, 64, 69, 75, 86, 93, 98, 99, 110, 119, 136, 143, 157, 204, 210, 213, 221, 224, 248, 254, 276, 291, 293, 295, 302, 326, 337]}, "(0, ζ, 0)": {"ζ = 0": [0, 0, 0, 54, 63, 63, 73, 84, 97, 102, 109, 113, 118, 124, 158, 182, 200, 215, 216, 221, 234, 249, 270, 270, 272, 290, 292, 307, 326, 337], "ζ = 1/2*": [54, 60, 65, 86, 88, 90, 95, 100, 101, 108, 109, 126, 136, 144, 165, 189, 217, 217, 230, 236, 237, 249, 259, 265, 276, 277, 310, 318, 327, 339], "ζ = 1": [40, 42, 45, 47, 64, 69, 75, 86, 93, 98, 99, 110, 119, 136, 143, 157, 204, 210, 213, 221, 224, 248, 254, 276, 291, 293, 295, 302, 326, 337]}, "(0, 0, ζ)": {"ζ = 0": [0, 0, 0, 46, 63, 73, 74, 83, 98, 103, 109, 113, 118, 124, 126, 158, 207, 215, 216, 221, 225, 268, 270, 272, 281, 290, 292, 293, 326, 341], "ζ = 1/4*": [23, 24, 42, 47, 58, 68, 76, 85, 94, 100, 104, 112, 118, 128, 128, 158, 206, 209, 216, 223, 232, 263, 267, 271, 283, 292, 294, 296, 324, 342], "ζ = 1/2": [35, 41, 47, 49, 59, 66, 78, 86, 89, 93, 101, 110, 117, 129, 130, 158, 206, 206, 216, 224, 240, 258, 264, 271, 284, 291, 294, 301, 321, 343]}}, "density_of_states": {"bin_width_cm-1": 20, "percent_of_modes": [0, 1, 7, 8, 15, 9, 6, 5, 1, 2, 8, 8, 7, 7, 5, 7, 5, 0]}, "mean_frequency_cm-1": 177, "mean_frequency_by_element_cm-1": {"Sr": 107, "Cu": 122, "Hf": 100, "S": 243}, "debye_temperature_of_the_mean_frequency_K": 340, "widest_gap_cm-1": 0, "zero_point_energy_meV_per_atom": 33.0, "vibrational_free_energy_meV_per_atom": {"50 K": 32, "100 K": 28, "200 K": 9, "298 K": -21, "600 K": -156, "1000 K": -394}, "vibrational_entropy_J_per_K_mol_atoms": {"50 K": 4.2, "100 K": 12.0, "200 K": 24.8, "298 K": 33.7, "600 K": 50.5, "1000 K": 63.1}, "isochoric_heat_capacity_J_per_K_mol_atoms": {"50 K": 7.6, "100 K": 15.1, "200 K": 21.3, "298 K": 23.2, "600 K": 24.5, "1000 K": 24.8}, "isochoric_specific_heat_at_298_K_J_per_g_K": 0.361, "mean_on_site_force_constant_N_per_m": {"Sr": 72, "Cu": 70, "Hf": 138, "S": 120}, "rms_displacement_along_one_axis_at_298_K_Å": {"Sr": 0.115, "Cu": 0.115, "Hf": 0.09, "S": 0.092}, "rms_displacement_along_one_axis_at_0_K_Å": {"Sr": 0.047, "Cu": 0.051, "Hf": 0.035, "S": 0.051}, "rms_displacement_by_axis_at_298_K_Å": {"Sr": {"a": 0.109, "b": 0.087, "c": 0.149}, "Cu": {"a": 0.109, "b": 0.12, "c": 0.107}, "Hf": {"a": 0.094, "b": 0.089, "c": 0.092}, "S": {"a": 0.093, "b": 0.089, "c": 0.096}}}, "ground_state": {"method": "r²SCAN", "program": "dft", "energy_above_hull_meV_per_atom": 0, "magnetic_order": "none"}, "notes_on_the_results": {"notes": ["The zone's boundary is listed only where a wave doubles the cell. The softest mode there has 83% of its kinetic energy on Hf and 13% on S, and moves the atoms mostly along b. Hf moves furthest.", "The spectrum has no gap wider than 6 cm⁻¹."]}, "run_times": {"this_property": ["r²SCAN single point (10 atoms, 288 k-points): 30 s on 4 vCPUs (AMD EPYC).", "r²SCAN single point, 89 runs: from 11 s (10 atoms, 288 k-points) to 61 s (20 atoms, 144 k-points) on 16 vCPUs (AMD EPYC), summing to 50 min.", "r²SCAN DFPT permittivity and Born charges with their ground state (10 atoms, 200 k-points, further k-points of its own for the field's response): 2.1 min on 16 vCPUs (AMD EPYC).", "phonopy, phonon spectrum and thermal properties from given force constants (10 atoms): 4 s on 4 vCPUs (AMD EPYC).", "phonopy, phonon density of states from given force constants (10 atoms): 2 s on 4 vCPUs (AMD EPYC).", "phonopy, phonon dispersion from given force constants (10 atoms): 2 s on 4 vCPUs (AMD EPYC).", "Together these used 14 vCPU-hours."]}}